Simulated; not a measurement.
{"formula": "FrNaCdS2", "space_group": "I-4m2", "property": "refractive index and optical absorption", "method": {"name": "r²SCAN+rVV10 by independent particles, moved to HSE06's gap, without excitons, local fields, phonons or spin–orbit coupling", "program": "dft", "known_error": "In our tests on 54 crystals with direct gaps over 1.2 eV, it missed the refractive index measured below the gap by 3% on average, while Abbe numbers were about a quarter too high, and absorption near the edge was often only half the measured."}, "notes": ["The onsets share the error of HSE06's gap. In our tests on 150 semiconductors to which it gave 1 to 4 eV, HSE06 missed the measured gap by 0.3 eV on average, and was up to about 1 eV too narrow in ionic ones.", "The remaining notes are on the crystal's structure and ground state.", "Nearly all the compounds of Fr from which the hull is built are copies of like elements' compounds, so a missing competing phase is likelier than usual.", "The gap in r²SCAN+rVV10 is typically 20 to 30% too narrow, by our tests."], "structure": {"cell": {"a": 4.42, "c": 14.302}, "sites": [["Fr", "2a", 0, 0, 0], ["Na", "2c", 0, 0.5, 0.25], ["Cd", "2d", 0, 0.5, 0.75], ["S", "4e", 0, 0, 0.3506]], "relaxed_in": "r²SCAN+rVV10", "starting_structure": "a guess, made by putting other elements into another crystal's structure, with its cell estimated from like compounds, by learned potentials and a fit to DFT's volumes"}, "values": {"refractive_index_at_long_wavelengths": 2.12, "electronic_permittivity": 4.48, "refractive_index_at_589_nm": 2.24, "refractive_index_at_589_nm_by_polarisation": {"across c": 2.25, "along c": 2.21}, "birefringence_at_long_wavelengths": 0.043, "birefringence_at_589_nm": 0.043, "abbe_number": null, "onset_of_direct_absorption_at_1_per_μm_eV": 2.68, "onset_above_band_gap_eV": 0.11, "onset_of_direct_absorption_at_10_per_μm_eV": 3.75, "direct_absorption_at_589_nm_per_μm": 0, "efficiency_of_an_ideal_solar_cell_0.5_μm_thick_by_direct_absorption_percent": 9.3}, "ground_state": {"method": "r²SCAN+rVV10", "program": "dft", "energy_above_hull_meV_per_atom": 0, "magnetic_order": "none"}, "notes_on_the_results": {"notes": ["Every transition is moved up by 0.52 eV, which makes the least direct gap 2.57 eV, as in HSE06. That is also its band gap.", "The transition across r²SCAN+rVV10's least direct gap, at Γ, is allowed: its Kane energy 2|p|²/m is 2.10 eV, as a mean over polarisations (0.00 across c and 6.3 along c).", "Some polarisation reaches 1 per μm at 2.59 eV, and at 2.74 eV all of them do, a spread of 0.15 eV. By axis, it is first reached at 2.74 eV across c and 2.59 eV along c.", "Up to 10 eV, the mean ε₂, smoothed by 0.1 eV, has peaks of 5.2 at 4.8 eV, 6.1 at 6.4 eV and 6.3 at 6.9 eV.", "The mean index rises by 0.1429 from 656 to 486 nm, for an Abbe number of 8.7, which doesn't count, since the crystal absorbs at or near those wavelengths.", "Sunlight (AM1.5G) offers 5.4 mA/cm² above the band gap of 2.57 eV, of which a film 500 nm thick on a mirror, with no reflection at its front, absorbs 4.5. With only the radiative loss of a perfect absorber with that gap, a film's efficiency would be 9.3%."]}, "run_times": {"this_property": ["HSE06 single point with band energies (5 atoms, 75 k-points, bands at 2 k-points): 16 s on 16 vCPUs (Intel Xeon).", "r²SCAN+rVV10 single point with independent-particle optics, 2 runs (5 atoms, 147 k-points): 22 s (1 k-point for the optics, 10 empty bands) and 1.7 min (26 empty bands, k·p interpolation between the k-points) on 4 vCPUs (Intel Xeon).", "Together these used 13 vCPU-minutes."]}}